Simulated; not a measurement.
{"formula": "CsPuCl4", "space_group": "P2_1/c", "property": "band gap", "method": {"name": "HSE06, without phonons or spin–orbit coupling", "program": "dft", "known_error": "We have no test on such magnets, and in our tests on four magnetic dioxides of actinides HSE06 missed the measured gap by 0.3 eV on average."}, "notes": ["Spin–orbit coupling, which is left out, splits a partly filled f shell, and may change this gap markedly.", "Coordinates of k are in the reciprocal axes of the conventional cell.", "The remaining notes are on the crystal's structure and ground state.", "A partly filled 5f shell has several states in r²SCAN, and a calculation can end in one that is up to 0.1 eV per atom above the lowest, with another gap and another ranking of the magnetic orders.", "r²SCAN puts the filled 5f levels of plutonium too high and the empty ones too low, so the real gap may be much wider than r²SCAN's, as it was by 1.5 to 2 eV in our tests of three dioxides.", "r²SCAN+rVV10 can choose the wrong magnetic order, or give one to a crystal that really has none."], "caution": "The crystal's structure or ground state is in some doubt; see the notes after the results.", "structure": {"cell": {"a": 8.285, "b": 7.479, "c": 6.47, "beta": 85.61}, "sites": [["Cs", "2a", 0, 0, 0], ["Pu", "2d", 0.5, 0, 0.5], ["Cl", "4e", 0.1953, 0.0987, 0.4718], ["Cl", "4e", 0.3997, 0.6658, 0.3667]], "relaxed_in": "r²SCAN+rVV10", "starting_structure": "a calculated one from the Alexandria database"}, "values": {"band_gap_eV": 3.34, "gap_type": "direct", "valence_top_at": "Γ", "conduction_bottom_at": "Γ", "least_direct_gap_eV": 3.34, "band_gap_with_spin_orbit_eV": null}, "ground_state": {"method": "r²SCAN+rVV10", "program": "dft", "energy_above_hull_meV_per_atom": 50, "band_gap_eV": 0.92, "band_gap_with_spin_orbit_eV": 0.72, "magnetic_order": "ferromagnetic", "kind_of_order_is_decided_in_this_method": false}, "notes_on_the_results": {"notes": ["Both edges belong to the majority spin.", "The conduction bands are as low at the zone-boundary point k = (0.5, 0, 0), to within 0.01 eV.", "HSE06 with spin–orbit coupling isn't set up here for magnets. The change that the coupling makes in r²SCAN+rVV10 would leave a gap of 3.14 eV, but what it does to this partly filled shell there needn't hold in HSE06.", "The remaining notes are on the crystal's structure and ground state.", "The ground state's moments on plutonium are the spins alone, without the orbital moments that spin–orbit coupling brings. The real moments on plutonium, and their order, may be quite different, or they may vanish.", "The magnetic order is undecided, since the lowest states are too close to rank with confidence."]}, "run_times": {"this_property": ["HSE06 single point with band energies, 2 runs (12 atoms, 24 k-points, bands at 5 k-points, spin-polarised): 8.2 to 14 min each on 16 vCPUs (Intel Xeon).", "PBEsol+U single point, 2 runs (12 atoms, 8 k-points, spin-polarised): 15 to 35 s each on 4 vCPUs (Intel Xeon).", "PBEsol+U search for the lowest filling of the orbitals (12 atoms, 8 k-points, spin-polarised, light settings): 59 s on 4 vCPUs (Intel Xeon).", "Together these used 6.1 vCPU-hours."]}}